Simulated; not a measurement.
{"reaction": "NiI2 + SiH4 → NiHI + SiH3I", "what": "Exchange of I in nickel diiodide with SiH4, giving the hydride and SiH3–I, in the gas", "about": "Each species is calculated as one uncharged molecule in vacuum, in its lowest form found, whatever its form in a real solid, liquid or vapour. Molecules are chosen to fill series, and some have never been made.", "series": ["Exchange of X in NiX2 with SiH4, giving the hydride and SiH3–X, in the gas", "Exchange of I in NiI2 with a co-reactant, in the gas"], "method": {"program": "The DFT code, in Gaussian basis sets, with all electrons and scalar relativity (X2C).", "structures": "Shapes, conformers and spins were searched with the learned potential OrbMol-v2. The lowest few of each spin were then relaxed in PBE0-D3(BJ), which also gave the harmonic vibrations. That used x2c-TZVPPall on C and H, and the energies' basis on other atoms.", "energies": "Single points on those structures, each with a search for lower electronic states, in x2c-TZVPPall (quadruple zeta from K on) with added diffuse functions, and with no counterpoise correction. Open shells are unrestricted, and so is a singlet where that lowers it. Each species has the spin that is lowest in ωB97M-V, which is the main method. ωB97M(2) is a double hybrid. Its second-order term can fail badly for a partly filled d shell, above all in the first row.", "CCSD(T)": "On restricted Hartree–Fock orbitals, in x2c-TZVPPall, plus MP2's change on going to x2c-QZVPPall with added diffuse functions. Hf to Hg instead have cc-pwCVTZ-PP and cc-pwCVQZ-PP, with core potentials. The valence is correlated, with any shells just under it, and the rest is frozen. It isn't extrapolated to a complete basis. Where CCSD(T)'s reference wasn't Hartree–Fock's lowest determinant, both runs of MP2 kept that reference, by maximum overlap. ", "thermal_terms": "An ideal gas at 1 bar, of rigid rotors with PBE0-D3(BJ)'s unscaled harmonic vibrations. The entropy of modes under about 100 cm⁻¹ is damped by Grimme's formula. Only one conformer counts, so entropies and free energies of floppy molecules are rough. All the methods share these terms, and the spin–orbit shift.", "charges_and_bond_orders": "Intrinsic charges and spin populations come from the DFT code's own form of intrinsic atomic orbitals, and bond orders are Wiberg–Mayer indices in similar orbitals.", "spin_orbit_coupling": "Its shift is that of self-consistent two-component PBE0, in a triple-zeta basis with spin–orbit core potentials on heavy atoms. A light degenerate radical has its first-order lowering instead, and a free F, Cl or Br atom has its hydride's shift plus that lowering (an atom's from the DFT code's built-in PBE atom)."}, "check_against_measurements": "This reaction counts as unchecked, as the check had too few cases like it. On 30 measured exchange enthalpies (nearly all the mean, per ligand, of replacing all of a centre's halides, methyls or hydrides with HF or water), ωB97M-V is off by a mean of 5 kJ/mol (11%), and passes the marks that were set beforehand.", "check_of_the_search": "Of 139 random reactions that were searched again, with 2.5 times the effort and other random starts, 0 of 263 species and 2 of 32 saddles came out over 4 kJ/mol lower. The largest fall in a barrier was 41 kJ/mol (13%). The reaction enthalpies moved by a mean of 0.1 kJ/mol (0.04%). That leaves out 1 whose repeat hadn't ended.", "doubts": ["Some of these results are doubtful; see the notes after them."], "products_less_reactants": {"enthalpy_at_298_K_kJ_per_mol": {"ωB97M-V": 86.6, "PBE0-D3(BJ)": 91.6, "r²SCAN-D4": 104.5, "ωB97M(2)": 103.6, "CCSD(T)": 96.5}, "agreement": "The 5 values agree on its sign. They span 18 kJ/mol, or 21% of ωB97M-V's.", "its_parts_kJ_per_mol": {"ωB97M-V electronic energy": 90.8, "spin–orbit shift": 2.4, "PBE0-D3(BJ) zero-point energy": -3.9, "heating to 298 K": -2.7}, "PBE0-D3(BJ)_entropy_at_298_K_J_per_mol_K": 35, "ωB97M-V_Gibbs_energy_at_1_bar_kJ_per_mol": {"298 K": 76, "500 K": 67, "700 K": 57}, "D3(BJ)_dispersion's_part_of_PBE0's_value_kJ_per_mol": -0.3}, "barrier": {"path": "One step, in the reactant's spin, in which one molecule of silane passes a hydrogen to the centre and takes the ligand, through a four-membered ring. No other mechanism was searched, and one may be faster. Oxidative addition followed by reductive elimination, a common path on a centre with d electrons to spare, wasn't searched.", "search": "It's the lowest found in 16 tries with the learned potential OrbMol-v2, refined in PBE0-D3(BJ). It was followed downhill to both sides in PBE0-D3(BJ) too. ", "check_against_measurements": "This kind of step is unchecked, as the check had no such case. A check on 9 measured activation energies (of β-hydride elimination from alkyls of B, Al and Ga, and of the decay of SiH4, Si2H6 and GeH4) missed its marks, as only 5 gave a saddle in PBE0. With ωB97M-V added for such saddles, 9 of the same cases give one, and ωB97M-V is off by a mean of 10 kJ/mol (6.3%), and most on Si2H6, whose saddle lies under its products. Its changes between like molecules are 83% off, and too few are clear for a verdict.", "notes": ["In enthalpy the saddle lies below the separate products, so parting those takes more than this barrier."], "from_the_separate_reactants_to_the_saddle_without_tunnelling": {"enthalpy_at_298_K_kJ_per_mol": {"ωB97M-V": 68.8, "PBE0-D3(BJ)": 56.2, "r²SCAN-D4": 61.2, "ωB97M(2)": 70.0, "CCSD(T)": 81.0}, "agreement": "The 5 values agree on its sign. They span 25 kJ/mol, or 36% of ωB97M-V's.", "its_parts_kJ_per_mol": {"ωB97M-V electronic energy": 68.6, "spin–orbit shift": 2.2, "PBE0-D3(BJ) zero-point energy": 2.1, "heating to 298 K": -4.1}, "PBE0-D3(BJ)_entropy_at_298_K_J_per_mol_K": -111, "ωB97M-V_Gibbs_energy_at_1_bar_kJ_per_mol": {"298 K": 102, "500 K": 125, "700 K": 147}, "D3(BJ)_dispersion's_part_of_PBE0's_value_kJ_per_mol": -13.1}, "saddle_in_PBE0-D3(BJ)": {"imaginary_wavenumber_cm⁻¹": 117, "breaking": [{"bond": "Si–H", "length_Å": 1.821, "order": 0.37}, {"bond": "Ni–I", "length_Å": 2.559, "order": 0.38}], "forming": [{"bond": "Ni–H", "length_Å": 1.564, "order": 0.38}, {"bond": "I–Si", "length_Å": 2.661, "order": 0.67}], "moving_hydrogen's_intrinsic_charge_e": -0.31, "centre's_intrinsic_charge_e": 0.92, "atoms_Å": "Ni 0.000 0.000 0.000; I -2.134 -0.754 0.823; I 2.424 -0.679 -0.458; Si 1.466 0.957 -2.325; H 0.139 1.114 -1.089; H 1.550 2.413 -2.059; H 0.362 0.470 -3.184; H 2.699 0.654 -3.115"}}, "rates": {"method": "Transition-state theory for this one path, with no tunnelling or recrossing, for a free precursor molecule in 100 Pa of the co-reactant. It's capped where the step or its reverse would outrun the collisions of hard spheres 5 Å across. Oxidative addition followed by reductive elimination, a common path on a centre with d electrons to spare, wasn't searched. It's the forward rate alone, in the high-pressure limit, so a small molecule at a reactor's pressure can be far slower, and a surface far faster. The rates aren't checked against measurements, and an error of 10 kJ/mol changes one 8-fold at 300 °C. The methods share their entropies, whose error can be tenfold too, and isn't in the spread.", "200 °C": {"log10_of_the_rate_per_s": {"ωB97M-V": -3.5, "PBE0-D3(BJ)": -2.1, "r²SCAN-D4": -2.9, "ωB97M(2)": -3.6, "CCSD(T)": -4.8}, "spread_across_methods_in_powers_of_ten": 2.7, "in_ωB97M-V": {"set_by": "the saddle", "ΔH_kJ_per_mol": 69, "log10_of_the_prefactor_of_exp(−ΔH/RT)_per_s": 4.2}}, "300 °C": {"log10_of_the_rate_per_s": {"ωB97M-V": -2.1, "PBE0-D3(BJ)": -0.9, "r²SCAN-D4": -1.4, "ωB97M(2)": -2.2, "CCSD(T)": -3.2}, "spread_across_methods_in_powers_of_ten": 2.3, "in_ωB97M-V": {"set_by": "the saddle", "ΔH_kJ_per_mol": 70, "log10_of_the_prefactor_of_exp(−ΔH/RT)_per_s": 4.3}}, "400 °C": {"log10_of_the_rate_per_s": {"ωB97M-V": -1.1, "PBE0-D3(BJ)": -0.1, "r²SCAN-D4": -0.5, "ωB97M(2)": -1.2, "CCSD(T)": -2.0}, "spread_across_methods_in_powers_of_ten": 1.9, "in_ωB97M-V": {"set_by": "the saddle", "ΔH_kJ_per_mol": 70, "log10_of_the_prefactor_of_exp(−ΔH/RT)_per_s": 4.4}}}, "species": [{"species": "NiI2", "name": "nickel diiodide", "formula": "I2Ni", "spin": "triplet", "⟨S²⟩_in_ωB97M-V": 2.009, "spins_tried": ["singlet", "triplet"], "electronic_energies_of_other_low_spins_over_this_one_kJ_per_mol": {"broken-symmetry singlet (a mixture of spins, with ⟨S²⟩ = 1.01 in ωB97M-V)": {"ωB97M-V": 63.0, "PBE0-D3(BJ)": 52.5, "r²SCAN-D4": 50.0, "ωB97M(2)": 38.9}}, "starts_relaxed": {"by the learned potential": 14, "by DFT, until clearly higher": 6}, "in_PBE0-D3(BJ)": {"bonds_to_the_centre": [{"ligand": "I", "count": 2, "distances_Å": {"Ni–I": 2.38}, "bond_order": 0.82, "relaxed_force_constant_N_per_m": 181, "ligand's_intrinsic_charge_e": -0.46}], "angles_degrees": {"I–Ni–I": [180]}, "centre's_charge_e": {"intrinsic": 0.92, "Bader": 0.76}, "centre's_intrinsic_spin_population": 1.62, "dipole_moment_D": 0.01, "highest_filled_level_eV": -7.96, "orbital_gap_eV": 3.51, "zero_point_energy_kJ_per_mol": 3.7, "entropy_at_298_K_J_per_mol_K": 319, "strongest_harmonic_infrared_bands_[cm⁻¹,km/mol]": [[355, 88]], "atoms_Å": "Ni 0.000 0.000 0.000; I -2.009 0.479 1.183; I 2.005 -0.486 -1.186"}}, {"species": "SiH4", "name": "silane", "formula": "H4Si", "smiles": "[SiH4]", "spin": "singlet"}, {"species": "NiHI", "name": "hydridoiodonickel", "formula": "HINi", "spin": "triplet", "⟨S²⟩_in_ωB97M-V": 2.007, "spins_tried": ["singlet", "triplet"], "electronic_energies_of_other_low_spins_over_this_one_kJ_per_mol": {"broken-symmetry singlet (a mixture of spins, with ⟨S²⟩ = 0.74 in ωB97M-V)": {"ωB97M-V": 46.3, "PBE0-D3(BJ)": 46.2, "r²SCAN-D4": 41.5, "ωB97M(2)": 14.5}}, "starts_relaxed": {"by the learned potential": 18, "by DFT, until clearly higher": 6}, "in_PBE0-D3(BJ)": {"bonds_to_the_centre": [{"ligand": "H", "count": 1, "distances_Å": {"Ni–H": 1.508}, "bond_order": 0.72, "relaxed_force_constant_N_per_m": 215, "ligand's_intrinsic_charge_e": -0.37}, {"ligand": "I", "count": 1, "distances_Å": {"Ni–I": 2.42}, "bond_order": 0.71, "relaxed_force_constant_N_per_m": 155, "ligand's_intrinsic_charge_e": -0.55}], "angles_degrees": {"H–Ni–I": [149]}, "centre's_charge_e": {"intrinsic": 0.92, "Bader": 0.75}, "centre's_intrinsic_spin_population": 1.75, "dipole_moment_D": 1.86, "highest_filled_level_eV": -7.71, "orbital_gap_eV": 3.56, "zero_point_energy_kJ_per_mol": 15.0, "entropy_at_298_K_J_per_mol_K": 288, "strongest_harmonic_infrared_bands_[cm⁻¹,km/mol]": [[246, 13], [330, 52], [1929, 293]], "atoms_Å": "Ni 0.000 0.000 0.000; H 1.469 0.292 0.174; I -2.131 0.583 -0.987"}}, {"species": "SiH3I", "name": "iodosilane", "formula": "H3ISi", "spin": "singlet", "starts_relaxed": {"by the learned potential": 16, "by DFT, until clearly higher": 3}, "in_PBE0-D3(BJ)": {"bonds_to_the_centre": [{"ligand": "H", "count": 3, "distances_Å": {"Si–H": 1.48}, "bond_order": 0.94, "relaxed_force_constant_N_per_m": 289, "ligand's_intrinsic_charge_e": -0.11}, {"ligand": "I", "count": 1, "distances_Å": {"Si–I": 2.44}, "bond_order": 1.01, "relaxed_force_constant_N_per_m": 189, "ligand's_intrinsic_charge_e": -0.18}], "angles_degrees": {"H–Si–H": [110], "H–Si–I": [108]}, "centre's_charge_e": {"intrinsic": 0.5, "Bader": 2.59}, "dipole_moment_D": 1.17, "highest_filled_level_eV": -7.75, "orbital_gap_eV": 6.81, "zero_point_energy_kJ_per_mol": 66.1, "entropy_at_298_K_J_per_mol_K": 271, "strongest_harmonic_infrared_bands_[cm⁻¹,km/mol]": [[364, 26], [898, 351], [939, 84], [2236, 64], [2254, 135]], "atoms_Å": "Si 0.000 0.000 0.000; H -0.075 -1.368 -0.560; H -1.355 0.510 0.305; H 0.696 0.907 -0.940; I 1.277 -0.087 2.078"}}], "notes_on_the_results": {"doubts": ["The DFT code warned of NiI2 in CCSD(T) (reference not lowest), so that method's value is less sure.", "CCSD(T) is unsure for NiHI, whose T1 diagnostic is 0.044.", "The DFT code warned of NiHI in CCSD(T) (reference not lowest), so that method's value is less sure.", "CCSD(T) is unsure for the saddle, whose T1 diagnostic is 0.084."]}, "run_times": ["search over shapes, conformers and spins, with the learned potential OrbMol-v2, 4 runs (3 to 5 atoms): 10 to 16 s each on 4 vCPUs (AMD EPYC).", "PBE0-D3(BJ) relaxations and vibrations, in the DFT code, 4 runs (3 to 5 atoms): 10 to 3,621 s each on 4 vCPUs (AMD EPYC).", "single points in four functionals, with PBE0's charges and bond orders, in the DFT code, 7 runs (3 to 8 atoms): 12 to 696 s each on 4 vCPUs (AMD EPYC).", "PBE0 single points without and with spin–orbit coupling, in the DFT code, 5 runs (3 to 8 atoms): 2 to 149 s each on 4 vCPUs (AMD EPYC).", "CCSD(T) in a triple-zeta basis, and MP2 in a quadruple-zeta one, in the DFT code, 5 runs (3 to 5 atoms): 5 to 230 s each on 8 vCPUs (AMD EPYC, Intel Xeon).", "CCSD(T) in a triple-zeta basis, and MP2 in a quadruple-zeta one, in the DFT code (5 atoms): 5 s on 4 vCPUs (AMD EPYC).", "search for the saddle point, with the learned potential OrbMol-v2 (8 atoms): 63 s on 4 vCPUs (AMD EPYC).", "PBE0-D3(BJ) saddle search and vibrations, in the DFT code (8 atoms): 2,629 s on 4 vCPUs (AMD EPYC).", "CCSD(T) in a triple-zeta basis, and MP2 in a quadruple-zeta one, in the DFT code (8 atoms): 842 s on 16 vCPUs (AMD EPYC)."]}